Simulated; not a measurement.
{"formula": "CaAu2SnSe4", "space_group": "I222", "property": "effective masses", "method": {"name": "r²SCAN+rVV10 without spin–orbit coupling or phonons, as the bare bands' conductivity masses, averaged over each edge's carriers at 300 K", "program": "The DFT code and BoltzTraP2 26.3.1", "known_error": "In our tests against HSE06 with spin–orbit coupling, r²SCAN's mean masses were 8% off for the electrons of 12 semiconductors and 13% off for the holes of nine, which were mostly too light."}, "notes": ["The layers lie in the ab plane.", "A carrier's mass is the harmonic mean over directions.", "The distance to the next band is the least at one k-point, among the states within 0.1 eV of the edge.", "Spin–orbit coupling on its heavy atoms can change the masses markedly.", "Coordinates of k are in the reciprocal axes of the conventional cell.", "The remaining notes are on the crystal's structure and ground state.", "The gap in r²SCAN+rVV10 is typically 20 to 30% too narrow, by our tests."], "structure": {"cell": {"a": 6.697, "b": 7.294, "c": 8.876}, "sites": [["Ca", "2a", 0, 0, 0], ["Au", "4h", 0.5, 0.2853, 0], ["Sn", "2d", 0, 0.5, 0], ["Se", "8k", 0.2111, 0.288, 0.8337]], "relaxed_in": "r²SCAN+rVV10", "starting_structure": "a calculated one from the Alexandria database"}, "values": {"electron_mass_mₑ": 0.46, "electron_masses_by_direction_mₑ": {"along a": 0.31, "along b": 0.38, "along c": 1.4}, "electron_mass_within_layers_mₑ": 0.34, "electron_density_of_states_mass_mₑ": 0.58, "effective_density_of_conduction_states_at_300_K_per_cm3": 1.1e+19, "conduction_bottom_at": "Γ", "distance_to_the_next_conduction_band_eV": 1.12, "hole_mass_mₑ": 0.75, "hole_masses_by_direction_mₑ": {"along b": 0.48, "along c": 0.66, "along a": 2.7}, "hole_mass_within_layers_mₑ": 0.82, "hole_density_of_states_mass_mₑ": 1.0, "effective_density_of_valence_states_at_300_K_per_cm3": 2.6e+19, "valence_top_at": "zone-boundary point k = (0, 0, 1)", "distance_to_the_next_valence_band_eV": 0.58}, "ground_state": {"method": "r²SCAN+rVV10", "program": "dft", "energy_above_hull_meV_per_atom": 93, "magnetic_order": "none"}, "run_times": {"this_property": ["r²SCAN+rVV10 single point with band energies, 2 runs (8 atoms, 48 k-points): 19 s (bands at 48 k-points) and 22 s (bands at 54 k-points) on 4 vCPUs (AMD EPYC).", "r²SCAN+rVV10 single point with band energies, 4 runs (8 atoms, 48 k-points): from 17 s (bands at 201 k-points) to 31 s (bands at 320 k-points) on 16 vCPUs (AMD EPYC), summing to 92 s.", "BoltzTraP2, band interpolation and Boltzmann transport (8 atoms, 2 bands, 463 irreducible k-points): 19 s on 4 vCPUs (AMD EPYC).", "Together these used 29 vCPU-minutes."]}}